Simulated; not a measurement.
{"formula": "Pr2Sn2O7", "space_group": "Fd-3m", "property": "large polarons", "method": {"name": "r²SCAN, by Fröhlich's model and Feynman's solution of it, from the band masses, the Born charges and the vibrations at Γ", "program": "our DFT code", "known_error": "In our tests on six simple semiconductors and halides, the electrons' coupling lay within 20% of the value that follows from measurements in five (listed by Devreese, arXiv:cond-mat/0004497) and was half of it in CuCl (whose measured phonon we took from memory), and holes, edges of d or f bands and compounds of Pb, Bi or Po weren't tested; none of those tests used our PAW files with 4f in the core."}, "notes": ["Spin–orbit coupling is left out. Where an edge is made of the levels of Sn, other than s levels, it can change that carrier's mass severalfold, and the other values change with the mass.", "With 4f held in the core, the band edges are those of the other electrons, and the real crystal may have a 4f level between them.", "Masses are in electron masses, at the polar phonons' energy from each band edge, and α is the Fröhlich coupling. The model leaves out short-range forces, which can trap a carrier whatever its α.", "Here k is in the reciprocal vectors of the cell that is given.", "The remaining notes are on the crystal's structure and ground state.", "Pr is calculated as trivalent, with its 4f electrons held in the core, so their moment and levels are left out. Its PAW file is pslibrary's, regenerated with an added f projector that was set by agreement with VASP.", "Pr's filled 4f level can really lie above the anions' bands, and narrow the gap greatly.", "The gap in r²SCAN is usually too narrow, unless a real 4f level lies inside it.", "The ground state's values with spin–orbit coupling are our DFT code's without it, plus the changes that VASP finds in r²SCAN, since our DFT code can't add it with our PAW files that hold 4f electrons in the core."], "structure": {"origin_choice": 2, "cell": {"a": 10.671}, "sites": [["Pr", "16c", 0, 0, 0], ["Sn", "16d", 0.5, 0.5, 0.5], ["O", "8a", 0.125, 0.125, 0.125], ["O", "48f", 0.4187, 0.125, 0.125]], "relaxed_in": "r²SCAN", "starting_structure": "a calculated one from the Materials Project"}, "values": {"electron_frohlich_coupling": 1.6, "electron_polaron_binding_meV": 100, "electron_polaron_mass_m_e": 0.46, "hole_frohlich_coupling": 3.51, "hole_polaron_binding_meV": 226, "hole_polaron_mass_m_e": 4.5, "mean_longitudinal_polar_phonon_meV": 61}, "ground_state": {"method": "r²SCAN", "program": "our DFT code", "energy_above_hull_meV_per_atom": 0, "magnetic_order_without_4f_moments": "none"}, "notes_on_the_results": {"notes": ["ε∞ is 4.18 and ε₀ is 16.8, and 1/ε∞ − 1/ε₀, as a mean over directions, is 0.179. The longitudinal polar modes that screen most lie between 29 and 82 meV.", "Electrons, at Γ: the conductivity mass is 0.34, and α uses ⟨√m⟩² = 0.34. Summed over the polar modes, α is 1.60, and with a mean phonon of 61 meV the length √(ħ/2mω) is 13.5 Å. The polaron is bound by 100 meV, and its mass is 0.46.", "Holes, at Γ: the conductivity mass is 2.0, and α uses ⟨√m⟩² = 1.6, over 3 bands. Summed over the polar modes, α is 3.51, and with a mean phonon of 61 meV the length √(ħ/2mω) is 6.2 Å. The polaron is bound by 226 meV, and its mass is 4.5. The bands' mixing, which is left out, would make the polaron heavier. By direction and band, the masses run from about 0.44 to 3.8 or more, so one mass stands for them only roughly. Another valley at a point near k = (0.67, 0.67, 0), 0.14 eV further from the gap, is left out."]}, "run_times": {"this_property": ["Our DFT code, r²SCAN DFPT Γ-point phonons, permittivity and Born charges with their ground state (22 atoms, 3×3×3 k-mesh, 4×4×4 k-mesh for the field's response in a reduced basis): 4.3 min on 16 vCPUs (AMD EPYC).", "Our DFT code, r²SCAN single point with band energies (22 atoms, 3×3×3 k-mesh, bands at 49 k-points): 11 s on 16 vCPUs (AMD EPYC).", "Our DFT code, r²SCAN single point with band energies, 3 runs (22 atoms, 3×3×3 k-mesh): from 9 s (bands at 7 k-points) to 12 s (bands at 11 k-points) on 4 vCPUs (AMD EPYC), summing to 31 s.", "Together these used 73 vCPU-minutes."]}}